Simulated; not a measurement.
{"formula": "Fe2Pd9Ag", "space_group": "P4/mmm", "property": "plasma frequency and Fermi velocity", "method": {"name": "r²SCAN", "program": "The DFT code and BoltzTraP2 26.3.1", "known_error": "In our tests on 28 metals, its plasma frequencies missed the measured ones by 13% in the median and were mostly too high, most of all in the magnets Fe and FeSn, at 1.7 and 2.6 times the measured."}, "notes": ["BoltzTraP2 interpolated the bands from 1836 irreducible k-points. The sums over the Fermi surface are at 300 K, without spin–orbit coupling. The plasma frequency is Drude's, unscreened. All electrons are taken to have one mean free path λ, which isn't calculated. Correlations that make electrons heavier are left out.", "These are the figures of the magnetic order that is given, and can change much with that order.", "The remaining notes are on the crystal's structure and ground state.", "r²SCAN puts the magnetic metals Cr, Fe and Co too low in energy beside many of their compounds, so one that has been made can seem unstable, most of all where that element is among its competing phases.", "r²SCAN can give a metal moments that are too large, or that the real one lacks, and can choose the wrong order."], "values": {"plasma_frequency_eV": 5.03, "rms_fermi_velocity_1e5_m_per_s": 4.55, "resistivity_times_mean_free_path_1e-16_ohm_m2": 11.7, "lowest_plasma_frequency_eV": 4.75, "highest_plasma_frequency_eV": 5.16, "resistivity_times_mean_free_path_along_best_axis_1e-16_ohm_m2": 10.4, "resistivity_times_mean_free_path_along_worst_axis_1e-16_ohm_m2": 15.6, "spin_polarisation_of_current_percent": 43}, "structure": {"cell": {"a": 3.902, "c": 11.626}, "sites": [["Fe", "2g", 0, 0, 0.3324], ["Pd", "1c", 0.5, 0.5, 0], ["Pd", "2e", 0, 0.5, 0.5], ["Pd", "2h", 0.5, 0.5, 0.3379], ["Pd", "4i", 0, 0.5, 0.1764], ["Ag", "1a", 0, 0, 0]], "relaxed_in": "r²SCAN", "starting_structure": "a calculated one from the Alexandria database"}, "ground_state": {"method": "r²SCAN", "program": "dft", "energy_above_hull_meV_per_atom": 18, "magnetic_order": "ferromagnetic"}, "notes_on_the_results": {"notes": ["The plasma frequency is 5.16 eV in the ab plane and 4.75 along c, with a root mean square of 5.03.", "The resistivity times λ is 10.4 × 10⁻¹⁶ Ω m² in the ab plane and 15.6 along c, with a harmonic mean of 11.7.", "The mean plasma frequency is 4.25 eV for the majority spin and 2.69 eV for the minority spin, which add in squares. In these sums the two spins have 0.14 and 0.55 states per eV and atom, with root-mean-square velocities of 8.61 and 2.72 × 10⁵ m/s. With one relaxation time, the current's spin polarisation is 43%, in favour of the majority spin."]}, "run_times": {"this_property": ["r²SCAN single point with band energies, 16 runs (12 atoms, 648 k-points, spin-polarised): from 28 s (bands at 253 k-points) to 75 s (bands at 320 k-points) on 16 vCPUs, summing to 11 min.", "BoltzTraP2, band interpolation and Boltzmann transport, 5 runs (12 atoms): from 16 s (23 bands, 56 irreducible k-points) to 62 s (24 bands, 1,836 irreducible k-points) on 4 vCPUs (AMD EPYC), summing to 2.7 min.", "Together these used 3.2 vCPU-hours."]}}